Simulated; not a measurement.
{"formula": "BaNiF6", "space_group": "R-3m", "property": "spin–orbit splittings at the band edges", "method": {"name": "r²SCAN with spin–orbit coupling", "program": "dft", "known_error": "In our tests on 11 semiconductors with no atom heavier than tellurium, r²SCAN's split-off energies were typically 5% under the measured ones (in Carrier and Wei, arXiv:cond-mat/0403409), while its gaps are usually too narrow, and its spin splittings have had only one test against measurement (Sakano et al., arXiv:1205.3005)."}, "notes": ["The bands, and so the gap, were made self-consistent with spin–orbit coupling, with no atom moved.", "The crystal has an inversion, which with time reversal keeps every level twofold, so no band's spins are split.", "Coordinates of k are in the reciprocal axes of the conventional cell.", "The remaining notes are on the crystal's structure and ground state.", "A crystal with this formula and space group has been made, but this one began from another, predicted structure, and needn't have the same arrangement of atoms.", "In a compound of low-spin Fe, Co or Ni without moments, the gap in r²SCAN+U can be too wide as well as too narrow."], "caution": "The crystal's structure or ground state is in some doubt; see the notes after the results.", "values": {"r²SCAN_gap_without_the_coupling_eV": 2.4, "r²SCAN_gap_with_the_coupling_eV": 2.39, "valence_top_at": "zone-boundary point k = (0.5, 0, 0.5)", "conduction_bottom_at": "zone-boundary point k = (0, 0.5, 1)", "valence_spin_splitting_meV": 0, "valence_spin_splitting_coefficient_α_eV_Å": 0, "conduction_spin_splitting_meV": 0, "conduction_spin_splitting_coefficient_α_eV_Å": 0}, "structure": {"cell": {"a": 5.173, "c": 14.16}, "sites": [["Ba", "3a", 0, 0, 0], ["Ni", "3b", 0, 0, 0.5], ["F", "18h", 0.1602, 0.8398, 0.427]], "relaxed_in": "r²SCAN+U (U = 2.4 eV on Ni)", "starting_structure": "a calculated one from the Alexandria database"}, "ground_state": {"method": "r²SCAN+U", "program": "dft", "energy_above_hull_meV_per_atom": 27, "magnetic_order": "none"}, "notes_on_the_results": {"notes": ["Without the coupling, neither edge is a threefold level that lies clear of the other bands, so no split-off energy is given.", "The remaining notes are on the crystal's structure and ground state.", "The crystal lies 27 meV per atom above another structure of this formula, one from the Materials Project in space group R-3m too but with its atoms arranged differently."]}, "run_times": {"this_property": ["r²SCAN single point, 2 runs (8 atoms): 5 s (108 k-points) and 6 s (7×7×7 k-mesh) on 4 vCPUs (Intel Xeon).", "r²SCAN single point with band energies, 2 runs (8 atoms, 108 k-points): 5 s (bands at 22 k-points) and 8 s (bands at 67 k-points) on 4 vCPUs (Intel Xeon).", "r²SCAN+SOC single point with band energies (8 atoms, 108 k-points, with a search for the band edges over many further k-points): 6 s on 16 vCPUs (AMD EPYC).", "Together these used 3.2 vCPU-minutes."]}}